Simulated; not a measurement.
{"formula": "CsCdAlSb2", "space_group": "Cmme", "property": "electric field gradients and quadrupole couplings", "method": {"name": "r²SCAN+rVV10", "program": "dft", "known_error": "In our tests on 74 crystals, 83 quadrupole couplings of various elements lay typically 10% from the measured ones, and within 25% four times in five, though small ones can be far off."}, "notes": ["The gradients are for atoms at rest. Vzz is the tensor's principal value of largest size. A coupling is the size of eQVzz/h, for the isotope's tabulated quadrupole moment Q (Stone, IAEA, INDC(NDS)-0833, 2021).", "Spin–orbit coupling is left out, which can move the gradients at and beside Sb. In our tests it moved some heavy elements' by next to nothing, and Bi's in Bi₂Se₃ by over half.", "The remaining notes are on the crystal's structure and ground state.", "Without spin–orbit coupling, a narrow gap in r²SCAN+rVV10 of a compound of Sb, Te, Hg or Tl can be too wide as well as too narrow."], "values": {"sites": {"Cs": {"Vzz_1e21_V_per_m2": 2.43, "asymmetry": 0.54, "isotope": "133Cs", "quadrupole_coupling_size_MHz": 0.202, "highest_NQR_line_MHz": 0.042}, "Cd": {"Vzz_1e21_V_per_m2": -30.6, "asymmetry": 0.1}, "Al": {"Vzz_1e21_V_per_m2": -0.79, "asymmetry": 0.4, "isotope": "27Al", "quadrupole_coupling_size_MHz": 2.79, "highest_NQR_line_MHz": 0.813}, "Sb": {"Vzz_1e21_V_per_m2": 11.3, "asymmetry": 0.09, "Vzz_axis": "at 23° to its shortest bond (to Cd)", "isotope": "121Sb", "quadrupole_coupling_size_MHz": 149, "highest_NQR_line_MHz": 44.5}}}, "structure": {"cell": {"a": 6.469, "b": 15.778, "c": 6.95}, "sites": [["Cs", "4g", 0, 0.25, 0.2304], ["Cd", "4c", 0, 0, 0], ["Al", "4b", 0.25, 0, 0.5], ["Sb", "8m", 0, 0.1077, 0.701]], "relaxed_in": "r²SCAN+rVV10", "starting_structure": "a calculated one from the Alexandria database"}, "ground_state": {"method": "r²SCAN+rVV10", "program": "dft", "energy_above_hull_meV_per_atom": 60, "magnetic_order": "none"}, "notes_on_the_results": {"notes": ["Among the atoms of Sb, Vzz lies along 2 different directions.", "By Löwdin's projections, Sb's p orbital along the axis of Vzz holds 1.29 electrons, and the two across it 1.30 each on average. These counts move charge from anions to cations, so they compare only between sites with like neighbours, and to about 0.03 electron. In our tests an imbalance of under 0.2 electron followed the gradient poorly."]}, "run_times": {"this_property": ["r²SCAN+rVV10 single point with electric field gradients (10 atoms, 120 k-points): 34 s on 4 vCPUs (Intel Xeon).", "r²SCAN+rVV10 single point (10 atoms, 120 k-points): 30 s on 4 vCPUs (Intel Xeon).", "Together these used 4.3 vCPU-minutes."]}}